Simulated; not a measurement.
{"formula": "Sr(IO3)2·H2O", "space_group": "C2/c", "property": "effective masses", "method": {"name": "r²SCAN without spin–orbit coupling or phonons, as the bare bands' conductivity masses, averaged over each edge's carriers at 300 K", "program": "The DFT code and BoltzTraP2 26.3.1", "known_error": "We have no test on bands as narrow as its holes', whose masses depend strongly on the functional, and whose real carriers often hop as small polarons, while in our tests the electrons' masses of 12 semiconductors were 8% off HSE06's."}, "notes": ["A carrier's mass is the harmonic mean over directions.", "The distance to the next band is the least at one k-point, among the states within 0.1 eV of the edge.", "Spin–orbit coupling on its heavy atoms can change the masses markedly.", "Coordinates of k are in the reciprocal axes of the conventional cell.", "The remaining notes are on the crystal's structure and ground state.", "The gap in r²SCAN is typically 20 to 30% too narrow, by our tests."], "structure": {"cell": {"a": 13.26, "b": 7.738, "c": 8.906, "beta": 133.09}, "sites": [["Sr", "4e", 0, 0.1589, 0.25], ["H", "8f", 0.0269, 0.2384, 0.8618], ["I", "8f", 0.1889, 0.4674, 0.704], ["O", "4e", 0, 0.8338, 0.25], ["O", "8f", 0.0816, 0.3372, 0.0926], ["O", "8f", 0.1437, 0.0667, 0.621], ["O", "8f", 0.183, 0.4132, 0.5001]], "relaxed_in": "r²SCAN", "starting_structure": "a measured one from the Crystallography Open Database"}, "values": {"electron_mass_mₑ": 0.96, "electron_masses_by_direction_mₑ": {"along c": 0.48, "normal to the bc plane": 1.4, "along b": 3.2}, "electron_density_of_states_mass_mₑ": 1.9, "effective_density_of_conduction_states_at_300_K_per_cm3": 6.7e+19, "conduction_bottom_at": "zone-boundary point k = (0.5, 0.5, 0)", "distance_to_the_next_conduction_band_eV": 0.24, "hole_mass_mₑ": 3.4, "hole_masses_by_direction_mₑ": {"at 5° from c": 2.0, "at 5° from the normal to the bc plane": 4.3, "along b": 7.0}, "hole_density_of_states_mass_mₑ": 4.6, "effective_density_of_valence_states_at_300_K_per_cm3": 2.5e+20, "valence_top_at": "Γ", "distance_to_the_next_valence_band_eV": 0.14}, "ground_state": {"method": "r²SCAN", "program": "dft", "energy_above_hull_meV_per_atom": 5, "magnetic_order": "none"}, "run_times": {"this_property": ["r²SCAN single point with band energies, 5 runs (24 atoms, 3×3×3 k-mesh): from 11 s (bands at 55 k-points) to 29 s (bands at 320 k-points) on 16 vCPUs (AMD EPYC), summing to 1.8 min.", "BoltzTraP2, band interpolation and Boltzmann transport (24 atoms, 8 bands, 583 irreducible k-points): 6 s on 4 vCPUs (AMD EPYC).", "Together these used 28 vCPU-minutes."]}}